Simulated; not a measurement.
{"fragment": "Ni(CO)4", "formula": "NiC4O4", "covered_by": "CH3*, 4 in the cell, or 3.5 a nm²", "face": "NiSi(111)", "about": "Part of a network of reactions for the thermal atomic layer deposition of NiSi on itself. The slab was cut from the crystal at rev-vdW-DF2's lattice (a = 5.156, b = 3.364, c = 5.600 Å), and is 8.2 Å thick, with its lowest 57% of atoms held and Ni and Si outermost. In rev-vdW-DF2 it had the lowest surface energy, by only 1 to 3%, of 39 endings of 9 low-index faces that aren't polar, each in its smallest cell, at chemical potentials midway between those of the film's equilibria with its two neighbouring solids. In rev-vdW-DF2's tests of this slab with Cl, CO and an adatom, a finer k-mesh than the energies' moved an energy of adsorption by up to 0.01 eV (0.8%), a wider cell (where the site was the same) by 0.009 eV (0.7%), and more held layers by 0.03 eV (2.3%), where the percentages are of those energies' mean size.", "method": "Plane-wave PAW DFT in our DFT code. rev-vdW-DF2 made the structures and vibrations, from starts that learned potentials proposed, and r²SCAN+rVV10, optB88-vdW and RPBE are single points on those structures. optB88-vdW is close kin to rev-vdW-DF2, so their agreement shows little. RPBE has no dispersion, so it binds large fragments too weakly, to the slab and to each other. A star marks what is adsorbed. Energies are electronic, with no zero-point energy unless they say so. PET-MAD ran with D3 dispersion. The slab is Ni42Si48, with its lowest 51 atoms held, in a cell of 1.16 nm² by 27.5 Å, with a dipole correction. Its k-mesh is 2×2 shifted for structures and 3×3 shifted for energies, which are extrapolated from a Gaussian smearing of 0.2 eV. Each energy had a search for lower electronic states. rev-vdW-DF2's also tested for a magnet, and the other methods have spin only where it found one. In a bond or a structure the slab's atoms are marked (s) and the layer's (l), and z is from the slab's highest atom under the layer alone. Atoms count as bonded within 1.22 times the sum of their covalent radii plus 0.1 Å, and hollows of different stacking aren't told apart. Wavenumbers are with the slab held still, so by the reduced mass the stretch of a bond to one of its atoms is too low, by up to about half where that atom is much the lighter. The layer is held still too, so the stretch of a heavy atom's bond to one of its light atoms can be several times too low. The layer's copies are spectators, and whatever the equation names is added to them. Every structure has that same count, which stay whole on the slab but are arranged anew, and its energy is taken against the layer alone, as its own search arranged it, which needn't be the lowest way. What is added can squeeze the spectators into the rest of a small cell, which can cost more than on a wide face at this coverage. Only a metal atom that is added, bare or in a complex, may bond to spectators, and not if one of its ligands is their like. Any other bond to one counts as another species, and so as another step. Whether such a layer would form, or last at a process's temperature, isn't tested here.", "the_layer_alone_in_rev-vdW-DF2": {"copies_by_their_bonds": {"C to 1 Si": 4}}, "known_errors": ["Against 9 binding energies of H, O and small molecules on Ru, Rh and Ir, derived from measurements, the mean absolute error was 0.33 eV (29% of the mean size) in rev-vdW-DF2, 0.49 (43%) in r²SCAN+rVV10, 0.33 (29%) in optB88-vdW and 0.29 (25%) in RPBE. In rev-vdW-DF2, all of them were too strong. RPBE's error is mostly that of NH₃ and two alkanes, which it binds too weakly or not at all. In rev-vdW-DF2, 7 differences between them of over 0.2 eV (0.61 on average) were 25% off, and 100% had the right sign. So rev-vdW-DF2 missed our pass mark (0.2 eV and 25%, with differences under 50% off and 85% right in sign). Trends between faces are barely tested. No measured case had a halogen, a precursor or a large ligand, or was on Mo or a compound.", "In all 26 whole reactions that were checked against tabulated enthalpies (of metal halides, carbonyls and RuO₄), all four methods put the way from the gaseous precursor to the film too far uphill, by a mean 1.6 to 1.9 eV a molecule (47% to 57% of the mean size). Their spread doesn't show this error, and how it's shared among the steps is unknown.", "That check is of clean faces. Among spectators only two values were checked, water's binding among O on Ru and CO's barrier to burning among O on Rh (with 0.44 of a layer, against the measured 0.5), and the mean absolute error was 0.18 eV (20% of the mean size) in rev-vdW-DF2, 0.33 (37%) in r²SCAN+rVV10, 0.18 (21%) in optB88-vdW and 0.27 (30%) in RPBE. These are too few for a pass.", "A lower arrangement may exist. A fragment that is no step's reactant has seldom had such a start.", "Of 161 random states and tops on covered faces, a search twice as long from another seed found one lower by over 0.1 eV for 29 (18%), by 1.12 eV at most, and only a higher one for 25. It found one for 1 of the 2 that had none.", "In 14 random cases with no spin in the narrower cells, VASP's r²SCAN+rVV10 gave the saddles' heights over their two ends within 0.008 eV of this program's on average (1.0% of their mean size), and 0.04 eV at worst."], "search": "The learned potential PET-MAD relaxed 56 starts, and then 48 changes to the lowest. The starts brought the free molecule down onto the layer or into a hole in it, or took its poses from the clean face, so a lower form may lie behind a barrier. Some were set aside, as it broke up (2 starts). Another learned potential relaxed the lowest again. DFT relaxed 6 of the proposed structures.", "reaction": "Ni(CO)4(g) → Ni(CO)4*", "its_energy_eV": {"covered": {"rev-vdW-DF2": -0.37, "r²SCAN+rVV10": -0.43, "optB88-vdW": -0.53, "RPBE": 0.24, "range": "0.77 eV, 196% of their mean size (0.16 eV without RPBE)", "signs": "differ, but only by RPBE's"}, "clean": {"rev-vdW-DF2": -1.15, "r²SCAN+rVV10": -1.47, "optB88-vdW": -1.08, "RPBE": 0.5}}, "rise_from_the_clean_face_eV": {"rev-vdW-DF2": 0.78, "r²SCAN+rVV10": 1.04, "optB88-vdW": 0.55, "RPBE": -0.26, "range": "1.30 eV, 198% of their mean size (0.49 eV without RPBE)", "signs": "differ, but only by RPBE's"}, "entrance": "PET-MAD pressed the molecule through the layer onto the slab and lifted it off in several ways, and DFT relaxed only the highest point of the lowest one or two, with the height of its centre held and springs that keep its bonds from stretching far, which can raise it. A point whose layer then moved by over 0.8 Å is passed over, so the easiest way in may be lower. It lay 4.4 Å from the slab, and at -0.26 eV against the free molecule in rev-vdW-DF2. So no clear barrier over the gas was seen, but the potential may hide one further in. The layer moved by up to 0.3 Å in that relaxation, so a point further in may lie higher.", "in_rev-vdW-DF2": {"bonded": "it lies clear of the slab", "bonded_on_the_clean_face": "Ni to 1 Ni and 2 Si; C to 1 Ni; C to 1 Ni and 2 Si; O to 1 Si", "bonds_to_the_slab_Å": "none, and the nearest contact is 3.75 Å", "own_bonds_Å": {"Ni1–C2": 1.81, "C2–O3": 1.15, "Ni1–C4": 1.81, "C4–O5": 1.15, "Ni1–C6": 1.81, "C6–O7": 1.15, "Ni1–C8": 1.81, "C8–O9": 1.15}, "bader_charge_e": -0.04, "bader_charges_e": {"Ni1": 0.58, "C2": 0.96, "O3": -1.12, "C4": 0.96, "O5": -1.12, "C6": 0.97, "O7": -1.11, "C8": 0.96, "O9": -1.12}, "work_function_eV": {"the_layer_alone": 4.3, "with_it": 4.31}, "wavenumbers_cm-1": "16 22 28 31 37 51 68 73 77 83 90 281 281 284 399 452 453 456 467 469 472 480 482 2021 2024 2040 2099", "to_the_nearest_spectators_Å": ["O5–H(l) 2.62", "C4–H(l) 2.76", "C8–H(l) 2.89"], "structure_Å": "Ni1 0.00 0.00 4.29; C2 -0.51 1.60 3.60; O3 -0.85 2.63 3.22; C4 -1.10 -1.33 3.74; O5 -1.80 -2.18 3.44; C6 -0.09 0.11 6.09; O7 -0.14 0.18 7.23; C8 1.71 -0.38 3.83; O9 2.81 -0.63 3.59; H(l) -3.92 -1.02 2.43; H(l) 0.80 -2.46 2.10; H(l) 2.51 1.84 2.17"}, "notes": ["Ni(CO)4* is bound differently on the clean face (Ni to 1 Ni and 2 Si; C to 1 Ni; C to 1 Ni and 2 Si; O to 1 Si), so the two faces' values are of unlike states."], "doubts": ["Some of these results are doubtful; see the notes after them."], "notes_on_the_results": {"doubts": ["In rev-vdW-DF2 2 of 5 starts of Ni(CO)4* on the clean face didn't stay as they were. The lowest of those became Ni(CO)3* + CO*, 0.41 eV below the given state, which may be short-lived."]}, "run_times": ["a search for a fragment's layers with the learned potential PET-MAD (154 atoms): 2,962 s on 16 vCPUs (AMD EPYC).", "anneals by molecular dynamics, and relaxations with a learned potential, and not DFT (106 atoms): 104 s on one shared H100.", "relaxations with a learned potential, and not DFT, 2 runs (106 to 115 atoms): 1 to 3 s each on one shared H100.", "rev-vdW-DF2 relaxation of a slab in our DFT code, 10 runs (106 to 115 atoms): 135 to 281 s each on 16 vCPUs (AMD EPYC).", "rev-vdW-DF2 single point on a slab in our DFT code, with a search for lower electronic states, 8 runs (106 to 115 atoms): 89 to 1,226 s each on 16 vCPUs (AMD EPYC, Intel Xeon).", "a search for a fragment's poses with the learned potential PET-MAD (99 atoms): 2,211 s on 16 vCPUs (Intel Xeon).", "a search for a fragment's poses among spectators with the learned potential PET-MAD (115 atoms): 1,071 s on 16 vCPUs (AMD EPYC).", "r²SCAN+rVV10 single point on a slab in our DFT code, with a search for lower electronic states, 4 runs (106 to 115 atoms): 238 to 588 s each on 16 vCPUs (Intel Xeon).", "optB88-vdW single point on a slab in our DFT code, with a search for lower electronic states, 4 runs (106 to 115 atoms): 85 to 128 s each on 16 vCPUs (Intel Xeon).", "RPBE single point on a slab in our DFT code, with a search for lower electronic states, 4 runs (106 to 115 atoms): 49 to 82 s each on 16 vCPUs (AMD EPYC, Intel Xeon).", "rev-vdW-DF2 force constants of an adsorbate by finite differences in our DFT code, 2 runs (115 atoms): 389 to 491 s each on 16 vCPUs (AMD EPYC).", "rev-vdW-DF2 relaxation with a molecule's height held in our DFT code, with the learned potential PET-MAD choosing the steps, 2 runs (115 atoms): 145 to 429 s each on 16 vCPUs (AMD EPYC, Intel Xeon)."]}